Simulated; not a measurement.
{"formula": "La2CoIr4P3", "space_group": "P-4m2", "property": "magnetic ground state among collinear orders", "method": {"name": "r²SCAN", "program": "dft", "known_error": "On metals of V to Ni other than oxides and halides in our tests, it told rightly whether a magnet has a net moment or is an antiferromagnet in 82 of 96, made strong magnets' net moments 14% too large on average, and gave moments to 13 of 22 that have no magnetic order. Its competing phases and elements may have used any of our builds. Put on one zero, their energies agreed within 0.13 meV per atom in nine of ten, but about one magnetic run in fifty ended in another state."}, "notes": ["The moments are spins alone, and a site's is that within a sphere whose radius is about 0.4 of its atom's shortest bond.", "A label such as Ir3 counts that element's sites, in the structure's order.", "The values with spin–orbit coupling rest on a further run, with no atom moved and the spins started along c. All the others leave it out.", "Moments that are too large can reverse the polarisation's sign, as they do in iron.", "r²SCAN puts the magnetic metals Cr, Fe and Co too low in energy beside many of their compounds, so one that has been made can seem unstable, most of all where that element is among its competing phases.", "In our tests r²SCAN made most magnetic metals' net moments too large, a few by over half. A weak moment can be several times too large, and even a large one may not be real."], "caution": "Some of these results are doubtful; see the notes after them.", "values": {"magnetic_order": "ferromagnetic", "kind_of_order_is_decided_in_this_method": false, "net_moment_μB_per_formula_unit": 2.51, "magnetisation_T": 0.17, "site_moments_μB": {"Co": 2.06, "Ir3": 0.21, "P1": 0.04}, "spin_polarisation_at_fermi_level_percent": -22, "with_spin_orbit": {"sizes_of_spin_moments_μB": {"Co": 2.04, "Ir": {"from": 0.0, "to": 0.2}}, "net_spin_moment_μB_per_formula_unit": 2.46}, "without_it_on_the_same_k_points": {"sizes_of_spin_moments_μB": {"Co": 2.06, "Ir": {"from": 0.0, "to": 0.21}}, "net_spin_moment_μB_per_formula_unit": 2.53}, "list_of_orders": [{"order": "spins opposed in none of the Co–Co pairs at 4.14 Å and all at 9.93 Å", "energy_meV_per_magnetic_atom": -3.0}, {"order": "parallel spins", "energy_meV_per_magnetic_atom": 0}, {"order": "spins opposed in none of the Co–Co pairs at 4.14 Å and half at 9.93 Å", "energy_meV_per_magnetic_atom": 0.2}, {"order": "spins opposed in 1/4 of the Co–Co pairs at 4.14 Å and all at 9.93 Å", "energy_meV_per_magnetic_atom": 30}, {"order": "spins opposed in all of the Co–Co pairs at 4.14 Å and all at 9.93 Å", "energy_meV_per_magnetic_atom": 100}]}, "structure": {"cell": {"a": 4.135, "c": 9.929}, "sites": [["La", "2g", 0, 0.5, 0.2455], ["Co", "1a", 0, 0, 0], ["Ir", "1c", 0.5, 0.5, 0.5], ["Ir", "1d", 0, 0, 0.5], ["Ir", "2g", 0, 0.5, 0.8739], ["P", "1b", 0.5, 0.5, 0], ["P", "2g", 0, 0.5, 0.6362]], "relaxed_in": "r²SCAN", "starting_structure": "a calculated one from the Alexandria database"}, "ground_state": {"method": "r²SCAN", "program": "dft", "energy_above_hull_meV_per_atom": 65}, "notes_on_the_results": {"notes": ["By their coarse meshes of k-points, the list's energies can be several meV off.", "The polarisation is averaged over about 0.1 eV, and is negative since it favours the minority spin.", "The magnetic order is undecided, since the lowest states are too close to rank with confidence. One of them has opposed spins and no net moment, and the values are for another.", "This is the lowest state found from nine collinear starts. The list's distances and energies, per Co, are from rougher runs with fewer k-points, on the structure relaxed from parallel spins. With the full k-points, and relaxed only where that promised a gain, the best other state lies 0.7 meV per Co higher. The list leaves out further states, from +52 up."]}}